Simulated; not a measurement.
{"formula": "La2Pt2Ag", "space_group": "P4/mbm", "property": "electric field gradients and quadrupole couplings", "method": {"name": "r²SCAN", "program": "dft", "known_error": "These runs use's own PAW data, which differ from the ground state's."}, "notes": ["The gradients are for atoms at rest. Vzz is the tensor's principal value of largest size. A coupling is the size of eQVzz/h, for the isotope's tabulated quadrupole moment Q (Stone, IAEA, INDC(NDS)-0833, 2021).", "Spin–orbit coupling is left out, which can move the gradients at and beside Pt. In our tests it moved some heavy elements' by next to nothing, and Bi's in Bi₂Se₃ by over half.", "We haven't compared a gradient at Pt with measurement, so the known error doesn't cover it."], "caution": "Some of these results are doubtful; see the notes after them.", "structure": {"cell": {"a": 7.889, "c": 3.896}, "sites": [["La", "4g", 0.1706, 0.6706, 0], ["Pt", "4h", 0.368, 0.868, 0.5], ["Ag", "2b", 0, 0, 0.5]], "relaxed_in": "r²SCAN", "starting_structure": "a calculated one from the Alexandria database"}, "values": {"sites": {"La": {"Vzz_1e21_V_per_m2": -5.54, "asymmetry": 0.89, "isotope": "139La", "quadrupole_coupling_size_MHz": 27.6, "highest_NQR_line_MHz": 5.41}, "Pt": {"Vzz_1e21_V_per_m2": 19.1, "asymmetry": 0.55, "Vzz_axis": "along c"}, "Ag": {"Vzz_1e21_V_per_m2": 8.74, "asymmetry": 0.0}}}, "ground_state": {"method": "r²SCAN", "program": "dft", "energy_above_hull_meV_per_atom": 20, "magnetic_order": "none"}, "notes_on_the_results": {"notes": ["By Löwdin's projections in the DFT code, Pt's d orbitals hold 9.06 electrons, and dxy + dx²−y² − (dxz + dyz)/2 − dz² is +0.02, with z along the axis of Vzz. These counts move charge from anions to cations, so they compare only between sites with like neighbours, and to about 0.03 electron. A positive imbalance makes Vzz more positive, but uneven p orbitals, which aren't counted, often outweigh it.", "The gradient at Pt is what is left of large parts that cancel.", "At La and Ag, a coarser mesh of k-points may change the gradient by up to a quarter, or by 0.04 × 10²¹ V/m² where it is small.", "Where the asymmetry is near 1, Vzz's sign and axis say little."]}, "run_times": {"this_property": ["r²SCAN single point with electric field gradients (10 atoms, 1,664 k-points): 2.6 min on 4 vCPUs (Intel Xeon).", "r²SCAN single point with electric field gradients on a coarser k-mesh as a check (10 atoms, 784 k-points): 73 s on 4 vCPUs (Intel Xeon).", "r²SCAN single point (10 atoms, 400 k-points): 36 s on 4 vCPUs (AMD EPYC).", "Together these used 18 vCPU-minutes."]}}